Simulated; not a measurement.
{"formula": "C4H7BF2N2O2", "space_group": "P2_1/c", "property": "band gap", "method": {"name": "HSE06, without phonons or spin–orbit coupling, but for the values that name the coupling", "program": "dft", "known_error": "In our tests on crystals of molecules or rare-gas atoms, HSE06's gap was 2 to 4.6 eV narrower than our G₀W₀'s and 3.8 narrower than one measured band gap, though 0.3 above one edge of absorption."}, "notes": ["Coordinates of k are in the reciprocal axes of the conventional cell."], "structure": {"cell": {"a": 6.623, "b": 13.038, "c": 8.83, "beta": 122.33}, "sites": [["C", "4e", 0.0422, 0.1229, 0.41], ["C", "4e", 0.0852, 0.5856, 0.4008], ["C", "4e", 0.276, 0.0763, 0.4842], ["C", "4e", 0.3419, 0.6818, 0.3282], ["H", "4e", 0.0756, 0.0395, 0.157], ["H", "4e", 0.0794, 0.6461, 0.4834], ["H", "4e", 0.2402, 0.5368, 0.4831], ["H", "4e", 0.3441, 0.057, 0.4005], ["H", "4e", 0.3271, 0.7355, 0.2291], ["H", "4e", 0.3913, 0.7219, 0.4515], ["H", "4e", 0.4786, 0.6247, 0.3568], ["B", "4e", 0.1687, 0.158, 0.7153], ["O", "4e", 0.0188, 0.6542, 0.9805], ["O", "4e", 0.3377, 0.0723, 0.7631], ["N", "4e", 0.1136, 0.6311, 0.2628], ["N", "4e", 0.4115, 0.0498, 0.6502], ["F", "4e", 0.059, 0.1477, 0.8095], ["F", "4e", 0.2887, 0.2509, 0.7509]], "relaxed_in": "r²SCAN+rVV10", "starting_structure": "a measured one from the Crystallography Open Database"}, "values": {"band_gap_eV": 4.3, "gap_type": "direct", "valence_top_at": "zone-boundary point k = (0.5, 0, 0)", "conduction_bottom_at": "zone-boundary point k = (0.5, 0, 0)", "least_direct_gap_eV": 4.3, "band_gap_with_spin_orbit_eV": 4.3}, "ground_state": {"method": "r²SCAN+rVV10", "program": "dft", "energy_above_hull_meV_per_atom": 299, "band_gap_eV": 3.2, "magnetic_order": "none"}, "notes_on_the_results": {"notes": ["The valence bands are as high at a point near k = (0.41, 0, −0.68), to within 0.01 eV.", "Spin–orbit coupling doesn't change the gap in r²SCAN on this structure, and so is taken not to change HSE06's.", "The remaining notes are on the crystal's structure and ground state.", "Its volume ends 6% smaller than in the measured structure from which it began. The calculation leaves out thermal and zero-point expansion."]}, "run_times": {"this_property": ["HSE06 single point with band energies (72 atoms, 12 k-points, bands at 7 k-points): 30 s on 32 vCPUs (Intel Xeon).", "r²SCAN single point, 2 runs (72 atoms): 8 s (20 k-points) and 22 s (60 k-points) on 16 vCPUs (Intel Xeon).", "r²SCAN single point with band energies, 2 runs (72 atoms, 20 k-points): 14 s (bands at 15 k-points) and 36 s (bands at 50 k-points) on 16 vCPUs (Intel Xeon).", "r²SCAN+SOC single point with band energies (72 atoms, 20 k-points, with a search for the band edges over many further k-points): 36 s on 16 vCPUs (Intel Xeon).", "Together these used 47 vCPU-minutes.", "Of these, the runs added for a study of the band edges with spin–orbit coupling (methods run: r²SCAN, r²SCAN+SOC) used 31 vCPU-minutes.", "A calculation may also rest on runs that weren't added for it."]}}